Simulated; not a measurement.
{"formula": "Mg2Pd2In", "space_group": "P4/mbm", "property": "optical response and colour of a metal", "method": {"name": "r²SCAN", "program": "dft", "known_error": "In our tests on 21 metals, its reflectance near 633 nm missed the measured one by 4 percentage points in the median, but by 19 to 28 in copper, TiN and AuAl₂, and in an earlier test by 38 in VN."}, "notes": ["The spectrum is that of independent particles, without local fields or spin–orbit coupling. The free electrons' damping isn't calculated, but taken as 0.1 eV. The transitions between bands are smeared by 0.1 eV, and their lifetimes, which would smooth peaks and dips, are left out.", "A reflectance is a flat surface's at normal incidence, and the colour is that of its mirror reflection in daylight. They and ε are means over polarisations. The film is free-standing and has that mean ε, and the sunlight is AM1.5G. The sphere is far smaller than the wavelength, and a value for a range is a mean over photon energy.", "The lowest plasmon is taken as the first energy at which ε₁ rises through zero with an ε₂ under 2, or under 5 if that zero is sharp. The strongest peak of energy loss can lie far higher. Over 8 eV ε₁ often grazes zero, so the plasmon can be many eV wide, and another zero could have counted. Its energy hasn't been tested against measurement."], "structure": {"cell": {"a": 7.285, "c": 3.363}, "sites": [["Mg", "4g", 0.151, 0.651, 0], ["Pd", "4h", 0.355, 0.855, 0.5], ["In", "2b", 0, 0, 0.5]], "relaxed_in": "r²SCAN", "starting_structure": "a calculated one from the Alexandria database"}, "values": {"unscreened_plasma_energy_of_free_electrons_eV": 6.47, "least_unscreened_plasma_energy_over_polarisations_eV": 6.29, "polarisation_of_plasmon_and_onset": "none, as they are those of the mean ε", "lowest_plasmon_eV": 10.85, "interband_onset_eV": null, "reflectance_percent": {"450 nm": 63, "550 nm": 70, "633 nm": 76, "650 nm": 77}, "permittivity_at_633_nm": {"ε1": -15, "ε2": 11}, "interband_ε2": {"0.5 eV": 100, "0.75 eV": 41, "1 eV": 29, "1.25 eV": 20, "1.5 eV": 14, "2 eV": 9.9, "3 eV": 6.9, "5 eV": 4.0}, "plasmonic_quality_−ε1/ε2_at_633_nm": 1.4, "colour_CIELAB": {"L*": 87, "a*": 2, "b*": 7, "C*": 7}, "sunlight_absorbed_by_an_opaque_piece_percent": 23, "daylight_through_a_10_nm_film_percent": 35, "width_of_hyperbolic_range_eV": 0.0, "absorption_of_a_small_sphere_in_water_um2_per_um3": {"400 to 700 nm": 23, "700 to 1350 nm": 2.8}, "mean_interband_ε2_from_800_to_2500_nm": 35}, "ground_state": {"method": "r²SCAN", "program": "dft", "energy_above_hull_meV_per_atom": 34, "magnetic_order": "none"}, "notes_on_the_results": {"notes": ["The free electrons' plasma energy is 6.47 eV (6.6 across c and 6.3 along c). With the transitions between bands, the lowest plasmon lies at 10.85 eV, where the mean ε₁ rises through zero and ε₂, with the free electrons' part, is 1.5.", "The mean ε₂ of the transitions between bands is already over 1 at 0.3 eV, the lowest energy that is looked at, so no onset is given. A clear window, in which it stays under 1 just above the plasmon, is looked for only where the plasmon lies under 5 eV.", "At 633 nm, depending on the polarisation, it reflects 75% across c and 77% along c, a contrast of 2 points.", "The absorption of a small sphere of it in water has no strong, clear peak between 0.5 and 5 eV, but rises to 115 μm² per μm³ by 5 eV. The sphere's plasmon needs ε₁ near −3.5 and a small ε₂.", "From 6.82 eV to 7.13 eV, ε₁ is negative for one polarisation and positive for another, and that is the widest of several such stretches. But to count as hyperbolic it has to be larger in size than ε₂ in both, and no such range is 0.05 eV wide. Within that stretch it comes nearest at 7.04 eV, where ε is −0.59 + 2.4i across c and 0.03 + 2.6i along c.", "The remaining notes are on the crystal's structure and ground state.", "Another structure of this formula, one built by analogy with a form of Ca₂Pd₂In, in space group R-3m, lies 5 meV per atom below the crystal."]}, "run_times": {"this_property": ["r²SCAN single point with independent-particle optics (10 atoms, 350 k-points, 175-point k-mesh for the optics, 144 bands, k·p interpolation between the k-points): 80 s on 4 vCPUs (Intel Xeon)."]}}